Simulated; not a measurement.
{"formula": "Ca4HfN4", "space_group": "P-1", "property": "infrared spectrum", "method": {"name": "r²SCAN, from the harmonic vibrations at Γ and the Born charges", "program": "dft", "known_error": "In our tests of r²SCAN on 200 measured infrared and Raman lines of 41 crystals, half of the frequencies were within 1.6% and nine in ten within 7%, soft ones worst, but no intensity was compared with a measurement."}, "notes": ["By symmetry, the optical modes are 27Ag, seen in Raman spectra alone; and 24Au, seen in infrared spectra alone.", "Only a few kinds of bond are examined in naming a mode's motion, so it may also stretch others.", "The lines are at their harmonic, transverse frequencies. Stability away from Γ wasn't calculated. Intensities are areas, averaged over directions and for a mole of the formula as it's written. A relative one has the largest as 100, and is null where symmetry forbids the line. Only the main shares of the kinetic energy are given.", "The values leave out spin–orbit coupling.", "The remaining notes are on the crystal's structure and ground state.", "The gap in r²SCAN is typically 20 to 30% too narrow, by our tests."], "caution": "Some of these results are doubtful; see the notes after them.", "values": {"infrared_active_lines": 24, "strongest_line_cm-1": 514, "its_intensity_km_per_mol": 1487, "total_intensity_km_per_mol": 9057, "highest_polar_longitudinal_frequency_cm-1": 710, "lines": [{"frequency_cm-1": 98, "symmetry": "Ag", "relative_intensity": null, "raman_active": true, "kinetic_energy": "Hf 54%, Ca 36%", "motion": "shifts HfN₄ groups"}, {"frequency_cm-1": 118, "symmetry": "Ag", "relative_intensity": null, "raman_active": true, "kinetic_energy": "Ca 54%, Hf 32%"}, {"frequency_cm-1": 120, "symmetry": "Au", "relative_intensity": 6, "raman_active": false, "kinetic_energy": "Ca 77%, N 23%"}, {"frequency_cm-1": 123, "symmetry": "Ag", "relative_intensity": null, "raman_active": true, "kinetic_energy": "Hf 75%", "motion": "shifts HfN₄ groups"}, {"frequency_cm-1": 133, "symmetry": "Ag", "relative_intensity": null, "raman_active": true, "kinetic_energy": "Hf 75%, Ca 17%", "motion": "shifts HfN₄ groups"}, {"frequency_cm-1": 157, "symmetry": "Au", "relative_intensity": 3, "raman_active": false, "kinetic_energy": "Ca 84%"}, {"frequency_cm-1": 159, "symmetry": "Ag", "relative_intensity": null, "raman_active": true, "kinetic_energy": "Ca 84%"}, {"frequency_cm-1": 164, "symmetry": "Au", "relative_intensity": 1, "raman_active": false, "kinetic_energy": "Ca 77%"}, {"frequency_cm-1": 173, "symmetry": "Au", "relative_intensity": 2, "raman_active": false, "kinetic_energy": "Ca 88%"}, {"frequency_cm-1": 178, "symmetry": "Ag", "relative_intensity": null, "raman_active": true, "kinetic_energy": "Ca 97%"}, {"frequency_cm-1": 188, "symmetry": "Au", "relative_intensity": 15, "raman_active": false, "kinetic_energy": "Ca 67%, Hf 31%"}, {"frequency_cm-1": 188, "symmetry": "Ag", "relative_intensity": null, "raman_active": true, "kinetic_energy": "Ca 95%"}, {"frequency_cm-1": 196, "symmetry": "Au", "relative_intensity": 4, "raman_active": false, "kinetic_energy": "Ca 71%, Hf 16%"}, {"frequency_cm-1": 202, "symmetry": "Ag", "relative_intensity": null, "raman_active": true, "kinetic_energy": "Ca 96%"}, {"frequency_cm-1": 212, "symmetry": "Au", "relative_intensity": 9, "raman_active": false, "kinetic_energy": "Ca 78%"}, {"frequency_cm-1": 218, "symmetry": "Au", "relative_intensity": 19, "raman_active": false, "kinetic_energy": "Ca 77%, Hf 16%"}, {"frequency_cm-1": 221, "symmetry": "Ag", "relative_intensity": null, "raman_active": true, "kinetic_energy": "Ca 80%"}, {"frequency_cm-1": 232, "symmetry": "Ag", "relative_intensity": null, "raman_active": true, "kinetic_energy": "Ca 91%"}, {"frequency_cm-1": 238, "symmetry": "Au", "relative_intensity": 1, "raman_active": false, "kinetic_energy": "Ca 85%"}, {"frequency_cm-1": 242, "symmetry": "Ag", "relative_intensity": null, "raman_active": true, "kinetic_energy": "Ca 92%"}, {"frequency_cm-1": 246, "symmetry": "Au", "relative_intensity": 7, "raman_active": false, "kinetic_energy": "Ca 83%"}, {"frequency_cm-1": 257, "symmetry": "Au", "relative_intensity": 7, "raman_active": false, "kinetic_energy": "Ca 90%"}, {"frequency_cm-1": 257, "symmetry": "Ag", "relative_intensity": null, "raman_active": true, "kinetic_energy": "Ca 63%, N 36%"}, {"frequency_cm-1": 262, "symmetry": "Ag", "relative_intensity": null, "raman_active": true, "kinetic_energy": "Ca 92%"}, {"frequency_cm-1": 276, "symmetry": "Au", "relative_intensity": 2, "raman_active": false, "kinetic_energy": "N 73%, Ca 26%", "motion": "turns HfN₄ groups"}, {"frequency_cm-1": 279, "symmetry": "Ag", "relative_intensity": null, "raman_active": true, "kinetic_energy": "N 53%, Ca 45%"}, {"frequency_cm-1": 288, "symmetry": "Ag", "relative_intensity": null, "raman_active": true, "kinetic_energy": "Ca 90%"}, {"frequency_cm-1": 299, "symmetry": "Au", "relative_intensity": 11, "raman_active": false, "kinetic_energy": "Ca 67%, N 29%"}, {"frequency_cm-1": 309, "symmetry": "Ag", "relative_intensity": null, "raman_active": true, "kinetic_energy": "Ca 75%, N 24%"}, {"frequency_cm-1": 309, "symmetry": "Au", "relative_intensity": 9, "raman_active": false, "kinetic_energy": "N 78%, Ca 21%", "motion": "turns HfN₄ groups"}, {"frequency_cm-1": 321, "symmetry": "Au", "relative_intensity": 10, "raman_active": false, "kinetic_energy": "N 57%, Ca 42%"}, {"frequency_cm-1": 328, "symmetry": "Ag", "relative_intensity": null, "raman_active": true, "kinetic_energy": "N 60%, Ca 39%", "motion": "turns HfN₄ groups"}, {"frequency_cm-1": 336, "symmetry": "Au", "relative_intensity": 52, "raman_active": false, "kinetic_energy": "N 83%", "motion": "bends HfN₄ groups"}, {"frequency_cm-1": 345, "symmetry": "Au", "relative_intensity": 51, "raman_active": false, "kinetic_energy": "N 88%", "motion": "bends HfN₄ groups"}, {"frequency_cm-1": 358, "symmetry": "Ag", "relative_intensity": null, "raman_active": true, "kinetic_energy": "N 87%", "motion": "bends HfN₄ groups"}, {"frequency_cm-1": 358, "symmetry": "Au", "relative_intensity": 67, "raman_active": false, "kinetic_energy": "N 88%", "motion": "bends HfN₄ groups"}, {"frequency_cm-1": 365, "symmetry": "Ag", "relative_intensity": null, "raman_active": true, "kinetic_energy": "N 84%"}, {"frequency_cm-1": 379, "symmetry": "Ag", "relative_intensity": null, "raman_active": true, "kinetic_energy": "N 90%", "motion": "bends HfN₄ groups"}, {"frequency_cm-1": 390, "symmetry": "Ag", "relative_intensity": null, "raman_active": true, "kinetic_energy": "N 98%", "motion": "bends HfN₄ groups"}, {"frequency_cm-1": 395, "symmetry": "Ag", "relative_intensity": null, "raman_active": true, "kinetic_energy": "N 96%", "motion": "bends HfN₄ groups"}, {"frequency_cm-1": 419, "symmetry": "Au", "relative_intensity": 10, "raman_active": false, "kinetic_energy": "N 96%", "motion": "bends HfN₄ groups"}, {"frequency_cm-1": 440, "symmetry": "Ag", "relative_intensity": null, "raman_active": true, "kinetic_energy": "N 97%", "motion": "bends HfN₄ groups"}, {"frequency_cm-1": 452, "symmetry": "Au", "relative_intensity": 46, "raman_active": false, "kinetic_energy": "N 91%", "motion": "bends HfN₄ groups"}, {"frequency_cm-1": 514, "symmetry": "Au", "relative_intensity": 100, "raman_active": false, "kinetic_energy": "N 93%", "motion": "stretches Hf–N antisymmetrically"}, {"frequency_cm-1": 518, "symmetry": "Ag", "relative_intensity": null, "raman_active": true, "kinetic_energy": "N 93%", "motion": "stretches Hf–N antisymmetrically"}, {"frequency_cm-1": 541, "symmetry": "Au", "relative_intensity": 92, "raman_active": false, "kinetic_energy": "N 94%", "motion": "stretches Hf–N antisymmetrically"}, {"frequency_cm-1": 553, "symmetry": "Ag", "relative_intensity": null, "raman_active": true, "kinetic_energy": "N 93%", "motion": "stretches Hf–N antisymmetrically"}, {"frequency_cm-1": 581, "symmetry": "Au", "relative_intensity": 83, "raman_active": false, "kinetic_energy": "N 93%", "motion": "stretches Hf–N antisymmetrically"}, {"frequency_cm-1": 619, "symmetry": "Ag", "relative_intensity": null, "raman_active": true, "kinetic_energy": "N 92%", "motion": "stretches Hf–N antisymmetrically"}, {"frequency_cm-1": 701, "symmetry": "Ag", "relative_intensity": null, "raman_active": true, "kinetic_energy": "N 100%", "motion": "stretches Hf–N symmetrically"}, {"frequency_cm-1": 708, "symmetry": "Au", "relative_intensity": 0, "raman_active": false, "kinetic_energy": "N 98%", "motion": "stretches Hf–N symmetrically"}]}, "structure": {"cell": {"a": 6.095, "b": 6.099, "c": 9.253, "alpha": 84.8, "beta": 70.78, "gamma": 68.45}, "sites": [["Ca", "2i", 0.0407, 0.2462, 0.4032], ["Ca", "2i", 0.2639, 0.2444, 0.9924], ["Ca", "2i", 0.3099, 0.7311, 0.8075], ["Ca", "2i", 0.4505, 0.2635, 0.5738], ["Hf", "2i", 0.1062, 0.7192, 0.2367], ["N", "2i", 0.0741, 0.4878, 0.802], ["N", "2i", 0.1848, 0.0155, 0.6159], ["N", "2i", 0.3029, 0.5141, 0.3779], ["N", "2i", 0.3061, 0.8459, 0.0477]], "relaxed_in": "r²SCAN", "starting_structure": "a calculated one from the Materials Project"}, "ground_state": {"method": "r²SCAN", "program": "dft", "energy_above_hull_meV_per_atom": 0, "magnetic_order": "none"}, "notes_on_the_results": {"notes": ["The second strongest line, at 541 cm⁻¹, is 92% as strong as the strongest, so a small error could make them change places.", "The Born charges, as means over directions and each element's atoms, are 2.27 for Ca, 2.47 for Hf and −2.88 for N. A line's dipole needn't follow from the mean Born charges, since their principal values run from 1.75 to 2.74 for Ca and from −4.03 to −2.17 for N."]}, "run_times": {"this_property": ["r²SCAN DFPT Γ-point phonons, permittivity and Born charges with their ground state (18 atoms, 60 k-points, further k-points of its own for the field's response): 7 s on one H100 GPU."]}}